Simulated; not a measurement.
{"formula": "KNb3O8", "space_group": "Pmmn", "property": "band gap", "method": {"name": "HSE06, without phonons or spin–orbit coupling, but for the values that name the coupling", "program": "dft"}, "notes": ["Coordinates of k are in the reciprocal axes of the conventional cell."], "values": {"band_gap_eV": 4.11, "gap_type": "indirect", "valence_top_at": "zone-boundary point k = (0.5, 0.5, 0.5)", "conduction_bottom_at": "zone-boundary point k = (0, 0, 0.5)", "least_direct_gap_eV": 4.34, "least_direct_gap_at": "Γ", "band_gap_with_spin_orbit_eV": 4.11}, "measured": ["Measured on KNb3O8 (Cmcm): optical gap 3.06 eV (solid-state synthesis, photocatalyst powder).", "Measured on KNb3O8 (Cmcm): optical gap 3.7 eV (at an unstated temperature, on a powder)."], "structure": {"origin_choice": 2, "cell": {"a": 3.801, "b": 9.018, "c": 10.912}, "sites": [["K", "2a", 0.25, 0.25, 0.0589], ["Nb", "2b", 0.25, 0.75, 0.4859], ["Nb", "4e", 0.25, 0.0602, 0.7302], ["O", "2a", 0.25, 0.25, 0.5665], ["O", "2a", 0.25, 0.25, 0.8155], ["O", "4e", 0.25, 0.5599, 0.8559], ["O", "4e", 0.25, 0.5925, 0.3208], ["O", "4e", 0.25, 0.5949, 0.5914]], "relaxed_in": "r²SCAN", "starting_structure": "a guess, made by putting other elements into another crystal's structure, and relaxing or resizing it with learned potentials"}, "ground_state": {"method": "r²SCAN", "program": "dft", "energy_above_hull_meV_per_atom": 4, "band_gap_eV": 3.1, "magnetic_order": "none"}, "notes_on_the_results": {"notes": ["Spin–orbit coupling doesn't change the gap in r²SCAN on this structure, and so is taken not to change HSE06's."], "on_the_method": {"known_error": "In our tests on 35 oxides of early transition metals to which it gave over 4 eV, HSE06's gap was always wider than the measured one, mostly an edge of absorption, by 1.0 eV on average."}}, "run_times": {"this_property": ["HSE06 single point with band energies (24 atoms, 12 k-points, bands at 4 k-points): 28 s on 16 vCPUs (Intel Xeon).", "r²SCAN+SOC single point with band energies (24 atoms, 36 k-points, with a search for the band edges over many further k-points): 31 s on 16 vCPUs (Intel Xeon).", "Together these used 16 vCPU-minutes.", "Of these, the runs added for a study of the band edges with spin–orbit coupling (methods run: r²SCAN+SOC) used 8.3 vCPU-minutes.", "A calculation may also rest on runs that weren't added for it."]}}